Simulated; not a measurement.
{"material": "amorphous Hf₀.₉Si₀.₁O₁.₄₅N₀.₃₆ on monolayer WS₂", "family": "amorphous insulators on monolayer channels", "design": {"channel": "WS2", "host": "Hf", "guest": "Si", "share": 0.1, "nitrogen": 0.2}, "what": "one cell of amorphous Hf₀.₉Si₀.₁O₁.₄₅N₀.₃₆", "formula": "Hf34N14O55Si4", "method": "Quenched from the melt with the learned potential PET-MAD, which also gave the vibrations, and relaxed with its cell in r²SCAN (our DFT code). The gap with vibrations is from one snapshot, so its difference from the gap at rest is noisy. A gap is at Γ. It passes over one filled level for every 20 anions, and up to as many empty ones that are spread over fewer than ten atoms. The optical permittivity is from r²SCAN in VASP.", "check_against_measurements": {"summary": "This method failed its check, against 20 barriers for holes by photoemission on MoS₂ and WS₂ of one or more layers. A change of insulator was 1.31 eV off (root mean square), where 0.5 was allowed and predicting no change gives 1.28. The values were 1.0 eV off, and the worst, one each of TiO₂ and ZnO, 2.5 eV. Three changes of channel on silica were 0.95 eV off, against 0.57. Six conduction edges by internal photoemission were from 0.4 eV too low to 1.4 eV too high. These figures are from before hydrogen was tethered to the anions in the melt. The channel's gap, which the barrier for electrons subtracts, is unchecked, as are the density, the permittivity and the bonds.", "properties": {}}, "caveats": ["By our own rule, a cell is partly crystallised if its cations' strongest Bragg peak is over half a perfect crystal's. Glassy ones have 0.15 to 0.4 of it, and some lie between.", "The hybrid's gaps of these glasses can miss those of real films by about 2 eV either way. Silica's is 9.9 eV against a measured 8.9 (Afanas'ev and Stesmans, 2000)."], "quench_ps": 14.1, "partly_crystallised": false, "density_g_cm3": 8.394, "optical_permittivity_zz": 4.34, "gap_ev": {"r2scan": 3.505, "hse06": 4.376, "dielectric_dependent_pbe0": 4.964, "dielectric_dependent_pbe0_with_vibrations": 4.854}, "cations": {"Hf": {"anions_around": 6.206, "median_bond_angstrom": 2.129}, "Si": {"anions_around": 4.25, "median_bond_angstrom": 1.65}}, "largest_force_left_ev_angstrom": 0.041, "structure_from_learned_potential": {"lattice_angstrom": [[11.303, 0.0, 0.0], [0.0, 11.303, 0.0], [0.0, 0.0, 11.303]], "sites_fractional": [["Hf", 0.705, 0.5378, 0.9456], ["Hf", 0.058, 0.3735, 0.4056], ["Hf", 0.7554, 0.8265, 0.0421], ["O", 0.328, 0.8646, 0.6513], ["O", 0.6187, 0.7503, 0.3194], ["Hf", 0.669, 0.577, 0.2164], ["O", 0.489, 0.1178, 0.8185], ["Hf", 0.4102, 0.5633, 0.7788], ["N", 0.4414, 0.0696, 0.3739], ["O", 0.1721, 0.9515, 0.8035], ["O", 0.8309, 0.454, 0.8524], ["Si", 0.4726, 0.7559, 0.3046], ["O", 0.361, 0.5396, 0.6025], ["Si", 0.3434, 0.1741, 0.028], ["N", 0.0068, 0.4485, 0.2444], ["O", 0.1905, 0.0337, 0.4878], ["O", 0.3177, 0.291, 0.4799], ["O", 0.991, 0.5062, 0.5197], ["O", 0.8132, 0.6971, 0.9133], ["Hf", 0.5644, 0.0019, 0.26], ["O", 0.46, 0.2612, 0.0123], ["Hf", 0.7874, 0.8287, 0.3439], ["N", 0.4165, 0.353, 0.2464], ["N", 0.9417, 0.0125, 0.3298], ["O", 0.556, 0.0998, 0.1216], ["Si", 0.9154, 0.7403, 0.8213], ["Hf", 0.9609, 0.6859, 0.515], ["Hf", 0.7926, 0.0951, 0.0957], ["O", 0.9858, 0.305, 0.7576], ["Hf", 0.3343, 0.209, 0.3189], ["Hf", 0.4058, 0.4648, 0.393], ["O", 0.5702, 0.4605, 0.0689], ["O", 0.4503, 0.6107, 0.2865], ["N", 0.722, 0.1762, 0.2463], ["O", 0.9153, 0.8942, 0.0367], ["O", 0.3242, 0.1181, 0.1617], ["Hf", 0.178, 0.797, 0.7055], ["O", 0.8195, 0.412, 0.6155], ["O", 0.0409, 0.6601, 0.0752], ["Hf", 0.7994, 0.1216, 0.3938], ["Hf", 0.1154, 0.3538, 0.1275], ["O", 0.8818, 0.3116, 0.3822], ["O", 0.8769, 0.0658, 0.5689], ["O", 0.3398, 0.4211, 0.8502], ["Hf", 0.3623, 0.9967, 0.7924], ["Hf", 0.9464, 0.6166, 0.2058], ["O", 0.6948, 0.9774, 0.4067], ["Hf", 0.0288, 0.9666, 0.923], ["O", 0.3932, 0.5988, 0.97], ["N", 0.4523, 0.8557, 0.1852], ["Hf", 0.3577, 0.9664, 0.4947], ["O", 0.8863, 0.8775, 0.7832], ["O", 0.2725, 0.6782, 0.7993], ["O", 0.045, 0.8423, 0.5758], ["O", 0.1479, 0.6492, 0.5935], ["Hf", 0.8047, 0.9185, 0.628], ["Hf", 0.8427, 0.3491, 0.2037], ["O", 0.4044, 0.8081, 0.4178], ["O", 0.2202, 0.5002, 0.0855], ["O", 0.6698, 0.3956, 0.2715], ["N", 0.2642, 0.7918, 0.0303], ["O", 0.7696, 0.2054, 0.7717], ["O", 0.9253, 0.1055, 0.9177], ["Hf", 0.5898, 0.2772, 0.1451], ["O", 0.7996, 0.725, 0.1912], ["Hf", 0.8768, 0.2829, 0.9139], ["Hf", 0.1779, 0.6429, 0.9692], ["N", 0.985, 0.7493, 0.3477], ["O", 0.0931, 0.5215, 0.8406], ["O", 0.6556, 0.9697, 0.695], ["O", 0.5795, 0.5624, 0.8199], ["O", 0.1178, 0.0218, 0.0651], ["Hf", 0.8693, 0.2373, 0.6275], ["O", 0.0289, 0.3545, 0.974], ["Hf", 0.1685, 0.3464, 0.8471], ["Hf", 0.2156, 0.1932, 0.5901], ["O", 0.5558, 0.4522, 0.4772], ["Hf", 0.0658, 0.9099, 0.405], ["N", 0.2434, 0.2819, 0.01], ["Hf", 0.7246, 0.4152, 0.4603], ["O", 0.6208, 0.6927, 0.0493], ["N", 0.7341, 0.2607, 0.0271], ["N", 0.149, 0.2463, 0.2854], ["O", 0.7285, 0.9357, 0.1859], ["Hf", 0.972, 0.4798, 0.7105], ["O", 0.1641, 0.4168, 0.6526], ["O", 0.9163, 0.6535, 0.7071], ["Hf", 0.0608, 0.1004, 0.2175], ["O", 0.7034, 0.9834, 0.9643], ["O", 0.2184, 0.4912, 0.4316], ["O", 0.7828, 0.5617, 0.3644], ["N", 0.805, 0.7811, 0.5182], ["Si", 0.2195, 0.5257, 0.574], ["O", 0.7225, 0.2346, 0.5133], ["N", 0.9459, 0.2089, 0.1368], ["Hf", 0.277, 0.9372, 0.1259], ["O", 0.0449, 0.2425, 0.536], ["O", 0.2082, 0.1982, 0.7626], ["Hf", 0.4459, 0.7651, 0.0089], ["O", 0.4614, 0.865, 0.8703], ["O", 0.0534, 0.7624, 0.8618], ["N", 0.805, 0.5128, 0.1129], ["Hf", 0.6511, 0.081, 0.8255], ["O", 0.3627, 0.0846, 0.628], ["O", 0.3297, 0.0445, 0.9667], ["Hf", 0.3822, 0.4284, 0.0402], ["O", 0.1804, 0.9408, 0.2748]]}, "structure_after_r2scan": {"lattice_angstrom": [[11.147, 0.008, -0.147], [0.008, 11.343, 0.029], [-0.147, 0.029, 11.355]], "sites_fractional": [["Hf", 0.7084, 0.5425, 0.9448], ["Hf", 0.0577, 0.3752, 0.4054], ["Hf", 0.7455, 0.8279, 0.0388], ["O", 0.3227, 0.8711, 0.656], ["O", 0.6273, 0.746, 0.3121], ["Hf", 0.6715, 0.5795, 0.215], ["O", 0.4894, 0.1228, 0.8258], ["Hf", 0.4064, 0.5618, 0.7821], ["N", 0.4535, 0.0733, 0.3879], ["O", 0.1712, 0.9529, 0.8109], ["O", 0.8295, 0.4538, 0.8506], ["Si", 0.4801, 0.7605, 0.3035], ["O", 0.3629, 0.5403, 0.6064], ["Si", 0.3602, 0.1701, 0.0536], ["N", 0.0119, 0.4498, 0.2411], ["O", 0.1976, 0.043, 0.4775], ["O", 0.3286, 0.2948, 0.4787], ["O", 0.9849, 0.5028, 0.5206], ["O", 0.8033, 0.7043, 0.9054], ["Hf", 0.5697, 0.015, 0.2679], ["O", 0.4676, 0.2697, 0.0078], ["Hf", 0.8012, 0.8326, 0.3325], ["N", 0.417, 0.3616, 0.2439], ["N", 0.9481, 0.0018, 0.3289], ["O", 0.4841, 0.1294, 0.1542], ["Si", 0.8964, 0.7491, 0.8049], ["Hf", 0.9587, 0.6818, 0.5137], ["Hf", 0.8143, 0.0862, 0.0937], ["O", 0.9872, 0.3023, 0.7586], ["Hf", 0.3475, 0.2113, 0.3213], ["Hf", 0.4049, 0.4714, 0.3892], ["O", 0.5749, 0.4651, 0.071], ["O", 0.4459, 0.6181, 0.2863], ["N", 0.7055, 0.1524, 0.2379], ["O", 0.9041, 0.9037, 0.0357], ["O", 0.2774, 0.1156, 0.1789], ["Hf", 0.1747, 0.7992, 0.7094], ["O", 0.8184, 0.4028, 0.6169], ["O", 0.0407, 0.6661, 0.0691], ["Hf", 0.8164, 0.1276, 0.3817], ["Hf", 0.1252, 0.3522, 0.1331], ["O", 0.8811, 0.3119, 0.3705], ["O", 0.8748, 0.0614, 0.5646], ["O", 0.3375, 0.4201, 0.8533], ["Hf", 0.3547, 0.0072, 0.7994], ["Hf", 0.9535, 0.6197, 0.202], ["O", 0.7053, 0.9783, 0.4102], ["Hf", 0.0312, 0.9637, 0.9295], ["O", 0.391, 0.6, 0.9716], ["N", 0.456, 0.8586, 0.1834], ["Hf", 0.365, 0.9689, 0.5013], ["O", 0.8512, 0.8767, 0.756], ["O", 0.2696, 0.6792, 0.8029], ["O", 0.0535, 0.8361, 0.5731], ["O", 0.1421, 0.639, 0.607], ["Hf", 0.7701, 0.9237, 0.5951], ["Hf", 0.8509, 0.3547, 0.1919], ["O", 0.4232, 0.8163, 0.4201], ["O", 0.2204, 0.5002, 0.0841], ["O", 0.6803, 0.3921, 0.2651], ["N", 0.2606, 0.7915, 0.028], ["O", 0.7673, 0.1931, 0.7693], ["O", 0.9271, 0.1068, 0.9285], ["Hf", 0.5942, 0.2805, 0.1435], ["O", 0.8048, 0.7276, 0.1839], ["Hf", 0.871, 0.282, 0.905], ["Hf", 0.1776, 0.639, 0.9684], ["N", 0.988, 0.7447, 0.3474], ["O", 0.095, 0.5116, 0.8425], ["O", 0.6217, 0.9679, 0.6737], ["O", 0.5774, 0.563, 0.8211], ["O", 0.1124, 0.0089, 0.0736], ["Hf", 0.8704, 0.2288, 0.6272], ["O", 0.0245, 0.3412, 0.984], ["Hf", 0.1715, 0.3362, 0.8559], ["Hf", 0.2214, 0.2016, 0.5895], ["O", 0.5622, 0.4565, 0.4648], ["Hf", 0.0745, 0.9003, 0.406], ["N", 0.2526, 0.2777, 0.0206], ["Hf", 0.7325, 0.4142, 0.4547], ["O", 0.6176, 0.6931, 0.0479], ["N", 0.748, 0.2625, 0.0368], ["N", 0.157, 0.2583, 0.2991], ["O", 0.7236, 0.9345, 0.1818], ["Hf", 0.9703, 0.4785, 0.7101], ["O", 0.1708, 0.4054, 0.6481], ["O", 0.9071, 0.6497, 0.703], ["Hf", 0.0863, 0.0991, 0.2313], ["O", 0.6937, 0.9899, 0.9655], ["O", 0.216, 0.4963, 0.4336], ["O", 0.7898, 0.5595, 0.36], ["N", 0.8047, 0.7785, 0.5051], ["Si", 0.2199, 0.5218, 0.5769], ["O", 0.7303, 0.2317, 0.5014], ["N", 0.9541, 0.1959, 0.1623], ["Hf", 0.2805, 0.9303, 0.1314], ["O", 0.0412, 0.2395, 0.5345], ["O", 0.2132, 0.1937, 0.7651], ["Hf", 0.4424, 0.7673, 0.0061], ["O", 0.4602, 0.8716, 0.8715], ["O", 0.0354, 0.7744, 0.8524], ["N", 0.809, 0.5196, 0.1097], ["Hf", 0.6453, 0.0669, 0.8125], ["O", 0.3631, 0.0896, 0.6323], ["O", 0.339, 0.0452, 0.9839], ["Hf", 0.3867, 0.4302, 0.0423], ["O", 0.192, 0.9194, 0.282]]}, "run_times": ["r²SCAN and HSE06 on the channel in our DFT code, 2 runs (3 to 12 atoms): 22 to 28 s each on 16 vCPUs (AMD EPYC, Intel Xeon).", "melt, quench and vibrations of the glass with PET-MAD, 6 runs (107 atoms): 871 to 2,624 s each on 4 vCPUs (AMD EPYC, Intel Xeon).", "r²SCAN relaxation of the glass in our DFT code, 6 runs (107 atoms): 244 to 1,054 s each on 16 vCPUs (AMD EPYC, Intel Xeon).", "levels of the glass in our DFT code, once with HSE06 and twice with dielectric-dependent PBE0, 6 runs (107 atoms): 476 to 722 s each on 16 vCPUs (AMD EPYC, Intel Xeon).", "melt and quench of the film with PET-MAD, 16 runs (124 atoms): 1,512 to 2,599 s each on 4 vCPUs (AMD EPYC).", "relaxation of the sheet on the film with PET-MAD and D3, 16 runs (160 atoms): 335 to 912 s each on 4 vCPUs (AMD EPYC).", "r²SCAN+rVV10 relaxation of the stack in our DFT code, 16 runs (160 atoms): 87 to 217 s each on 16 vCPUs (AMD EPYC, Intel Xeon)."]}